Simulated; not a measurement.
{"formula": "MgV2O5", "space_group": "Cmcm", "property": "thermal expansion", "method": {"name": "the quasi-harmonic approximation to first order (Grüneisen's relation), by finite displacements in r²SCAN+U", "program": "The DFT code for the forces and stresses, with our own scripts for the phonons and their sums", "known_error": "In our test of r²SCAN on 31 insulators without moments, mostly simple and all bonded in three dimensions, which left out unsettled results, the mean coefficient near 300 K was typically 9% from the measured one, and nine in ten were within 20%."}, "notes": ["Wavevectors q are in the reciprocal axes of the conventional cell.", "The remaining notes are on the crystal's structure and ground state.", "r²SCAN+U can choose the wrong magnetic order, or give one to a crystal that really has none.", "A U can give moments to a compound with one d electron that really has none, as it does the metal SrVO₃, and VO₂, whose ions really pair."], "structure": {"cell": {"a": 3.673, "b": 9.99, "c": 11.019}, "sites": [["Mg", "4c", 0, 0.1114, 0.25], ["V", "8f", 0, 0.1998, 0.5971], ["O", "4c", 0, 0.6982, 0.25], ["O", "8f", 0, 0.0408, 0.6273], ["O", "8f", 0, 0.2363, 0.078]], "relaxed_in": "r²SCAN+U (U = 1 eV on V)", "starting_structure": "a calculated one from the Materials Project"}, "values": {"mean_linear_expansion_at_300_K_1e-6_per_K": null}, "ground_state": {"method": "r²SCAN+U", "program": "dft", "energy_above_hull_meV_per_atom": 20, "magnetic_order": "antiferromagnetic"}, "notes_on_the_results": {"notes": ["The expansion isn't settled, since its wavevectors have to be checked by a finer set, which would probably take longer than a run is given here. The numbers that follow may be far off, and aren't counted as results. The phonons are frozen waves at 2 special wavevectors, in supercells of up to 64 atoms, with the crystal pulled and pushed by up to 0.8%. The wavevectors were chosen from the lattice alone, since none of the learned potentials could guide the choice.", "At 300 K the mean linear coefficient is 4.4 × 10⁻⁶/K: 0.3 along a, 5.8 along b and 7.2 along c. The mean coefficient is 0.2 at 100 K, 2.8 at 200 K, 5.3 at 400 K, 5.8 at 500 K, 6.3 at 700 K, 6.6 at 1000 K and 6.7 at 1300 K, and averages 6.0 from 300 to 1000 K. The modes and the stiffness are kept as at 0 K, so above 300 K a real crystal's coefficient usually rises further than these do.", "At 300 K the coefficient is the mean Grüneisen parameter, 0.59, times the heat capacity, 2.36 J/(K cm³), over three times the bulk modulus, 105.4 GPa by Reuss's bound, all at the volume that zero-point motion gives at 0 K. The first two multiply to the thermal pressure coefficient, by which the pressure rises at fixed volume: 1.40 MPa/K. The full quasi-harmonic approximation, which lets the crystal soften as it swells and here, as a simplification, takes each frequency as a straight line in the strain, gives 4.5 × 10⁻⁶/K, and in insulators tends to overshoot.", "The lowest third of the modes, at 174 cm⁻¹ on average and with 56% of their kinetic energy on O, have a Grüneisen parameter of −0.08, and add −0.3 × 10⁻⁶/K to the mean coefficient. For the middle third (368 cm⁻¹, 52% on O) those are 1.13 and 3.0, and for the highest (683 cm⁻¹, 80% on O) 1.06 and 1.7. Each parameter may be off by 0.4 or more.", "Modes with a negative Grüneisen parameter, which stiffen as the crystal swells, take 1.4 × 10⁻⁶/K from the mean coefficient, which is 24% of what the rest adds. They lie at 99 cm⁻¹ on average, with 63% of their kinetic energy on O.", "If the cell were held, the thermal pressure would grow by 1.26 along a, 1.31 along b and 1.56 along c, in MPa/K. The compliances that turn that into strain, at the volume of 0 K, are S₁₁ = 8.79, S₂₂ = 7.84, S₃₃ = 8.96, S₁₂ = −2.65, S₁₃ = −4.69 and S₂₃ = −0.71 per TPa.", "Zero-point motion changes the static crystal's volume by +0.75%, and warming to 300 K by a further +0.15%, which makes 12.75 Å³ per atom. That takes the bulk modulus from the static crystal's 108.5 GPa to 104.8. The heat capacity at 300 K is 18.1 J/(K·mol of atoms) at constant volume, and 18.1 at constant pressure.", "The calculated modes' frequencies follow, in cm⁻¹ at the volume of 0 K, with each one's Grüneisen parameter under an even pressure in brackets. At q = (1/4, 1/4, 0), which stands for 50.0% of the zone: 67 (−1.82), 79 (−1.80), 97 (−1.19), 112 (−1.60), 120 (−1.33), 133 (−0.08), 144 (0.13), 167 (0.18), 176 (2.46), 195 (0.03), 199 (0.69), 203 (0.11), 245 (0.61), 259 (0.48), 265 (0.50), 282 (0.15), 289 (2.39), 305 (1.08), 311 (0.76), 315 (1.03), 327 (2.34), 328 (0.73), 344 (1.01), 356 (0.79), 363 (0.80), 382 (0.76), 390 (0.97), 396 (1.44), 417 (0.88), 428 (0.55), 462 (1.16), 472 (1.13), 473 (1.42), 480 (1.32), 492 (0.81), 502 (1.20), 515 (1.34), 549 (1.23), 576 (1.15), 584 (1.16), 681 (0.98), 699 (0.85), 707 (1.02), 721 (0.88), 963 (0.47), 982 (0.47), 1006 (0.44), 1014 (0.44). At q = (1/4, 3/4, 0), which stands for 50.0% of the zone: 92 (−2.74), 100 (−0.55), 110 (−0.98), 134 (−0.48), 140 (−0.87), 159 (0.46), 161 (0.21), 165 (1.55), 166 (0.11), 187 (0.74), 200 (−0.02), 213 (0.89), 226 (0.27), 238 (1.17), 250 (0.08), 281 (0.84), 284 (2.98), 302 (2.38), 309 (0.71), 323 (0.86), 326 (0.48), 336 (1.05), 351 (0.87), 353 (0.45), 364 (1.04), 382 (1.11), 385 (1.08), 390 (0.85), 413 (0.79), 435 (0.73), 460 (1.16), 470 (1.12), 471 (1.43), 479 (1.32), 494 (0.93), 503 (1.13), 514 (1.41), 548 (1.23), 570 (1.15), 582 (1.14), 666 (1.01), 671 (0.89), 681 (1.02), 691 (0.88), 976 (0.47), 993 (0.48), 1023 (0.44), 1038 (0.47).", "In DFT the crystal has no imaginary mode at the wavevectors that were calculated for these numbers, at the volume that it has at rest. It is stable throughout the zone in the learned potential PET-OMat, on a structure that the potential relaxed and DFT didn't. Left out are defects, melting and other changes of phase, and any anharmonicity beyond the modes' shift with strain. The spins are held in their order of 0 K at every temperature, so the change of volume as that order is lost, as in Invar, is left out too, as is their heat capacity. Heat's excitation of an ion's low-lying d or f levels isn't calculated, so where such levels are unequally filled the axes can be far off.", "A separate calculation of its harmonic spectrum, by frozen waves, found no imaginary mode at its own wavevectors."]}, "run_times": {"this_property": ["The learned potential PET-OMat, relaxation, and quasi-harmonic phonons in supercells (16-atom unit cell): 2.8 min on 4 vCPUs (AMD EPYC).", "r²SCAN+U single point, 200 runs (spin-polarised): from 9 s (32 atoms, 60 k-points) to 2.3 min (64 atoms, 36 k-points) on 16 vCPUs (AMD EPYC), summing to 4.6 h.", "Together these used 74 vCPU-hours."]}}